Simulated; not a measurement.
{"property": "adsorption energy", "adsorbate": "MgCp2", "adsorbate_name": "bis(cyclopentadienyl)magnesium", "adsorbate_formula": "C10H10Mg", "surface": "θ-TaN(0001), with a full layer of NH in the places of the next N", "series": ["Adsorption of the compounds MCp2 on θ-TaN(0001), with a full layer of NH in the places of the next N, changing the central atom M", "Adsorption of MgCp2 on NHx-ended nitrides, changing the nitride"], "definition": "The energy of the slab with one adsorbate, less those of the relaxed clean slab and the free adsorbate, so that a negative one means binding. It has no zero-point, thermal or spin–orbit term.", "method": "Plane-wave PAW DFT, with a dipole correction and Gaussian smearing of 0.2 eV, extrapolated to none. r²SCAN+rVV10 relaxed the slabs at a cutoff of 570 eV with a shifted 2×2 mesh, and their energies are single points with a shifted 3×3 mesh. rev-vdW-DF2 and vdW-DF2 each relaxed the lowest structure and its references again, with no search of its own (so a looser form may be lower in it) and with the slab scaled to its own lattice, at 510 eV (570 for vdW-DF2). The free adsorbate is in a box, at Γ with 0.01 eV of smearing, relaxed from a conformer that the learned potential OrbMol chose. The DFT code's cutoffs are the middle of a smooth edge, and its single points have its search for lower electronic states. The slab's runs have no spin.", "slab": "The slab was cut from the bulk crystal, with 7 atomic layers, and Ta outermost on both sides. The lowest 3 are held at the bulk's places. Its cell has 48 Ta, 48 N and 12 H, and one adsorbate on one side, which is 1.12 per nm².", "search": "The learned potential PET-MAD with D3 and another learned potential proposed poses from 240 starts and 48 further moves. DFT took a few steps in 14 trials, and went on to relax 4. The search was for the whole molecule, and didn't look for its reactions, whose products may lie much lower. A further search with PET-MAD, from 80 more starts, let the molecule's ligands slip on its metal, and DFT's trials include its best whole poses. Starts were put in contact, so a barrier may lie between the gas and a structure here.", "known_errors": "This sort of face wasn't checked against measurements. On others r²SCAN+rVV10 mostly bound small adsorbates too strongly, with mean errors of 23% for atoms, radicals and CO on bare metals, 31% for other molecules there and 41% on bare conducting compounds. Against the RPA on its own structures, on Cu, Ru, Mo and TiN, r²SCAN+rVV10 bound molecules more strongly by 0.42 eV on average (44%, in 38 cases), and atoms and radicals by 0.45 eV (12%, in 17). rev-vdW-DF2 did so by 21% and 13%. In 70 random cases, two searches that were at least as thorough as this one differed by over 0.05 eV in five (by up to 1.2 eV, or about 50%), and in a sixth only one of them found a minimum with the molecule whole. So a lower structure is missed in a few per cent or more. In 25 cases, 1.3 to 2 times the area moved the energy by 0.02 eV on average (1%), and 0.19 at most. On ten metallic faces two more held layers moved CO's and O's energies by 0.06 eV on average (2%), and by 0.13 at most.", "notes": ["θ-TaN has the structure of WC, and isn't the usual hexagonal phase, ε. Barrier films are mostly cubic or amorphous. The full, ordered layer is an idealised ending."], "adsorption_energy_eV": {"r²SCAN+rVV10": -0.59, "rev-vdW-DF2": -0.48, "vdW-DF2": -0.5}, "agreement": "The 3 functionals agree on the sign. They span 0.11 eV, or 19% of r²SCAN+rVV10's value.", "log10_of_the_desorption_rate_per_s": {"about": "Only an estimate, which takes the binding energy for the barrier. Its prefactor of 1e16 per second is assumed, and could be off by two or three powers of ten. Each 0.1 eV of error in the energy is about another, and r²SCAN+rVV10 mostly binds too strongly, so the true rate is probably higher, and may lie outside the range. A reaction may come first.", "150 °C": {"r²SCAN+rVV10": 9, "range_over_the_functionals": [9, 10]}, "300 °C": {"r²SCAN+rVV10": 11, "range_over_the_functionals": [11, 12]}}, "in_r²SCAN+rVV10": {"geometry": {"about": "A bond here is a distance within 0.4 Å of the sum of two covalent radii, or 0.3 Å with H.", "binding": "No atom of it is within bonding distance of the surface, and it has no ordinary hydrogen bond.", "pair_that_comes_nearest_to_a_bond_ang": {"adsorbate H to surface H": 2.06}, "height_of_its_lowest_C_over_the_outermost_N_ang": 3.14, "largest_move_in_the_slab_but_for_H_ang": {"N": 0.01}, "shortest_distance_to_its_periodic_images_ang": 4.73}, "parts_of_the_energy_eV": {"straining_the_slab": 0.02, "straining_the_adsorbate": 0.01, "between_its_periodic_images_without_the_slab": -0.01, "joining_the_two_in_those_shapes": -0.61}, "rVV10's_term_within_the_whole_eV": -0.48, "bader_charges_e": {"net_on_the_adsorbate's_atoms": 0.0}, "dipole_of_the_free_adsorbate_debye": 0.0, "work_function_clean_and_covered_eV": [2.97, 3.01], "structure": {"about": "In Å, from the slab's nearest atom, with z along the outward normal.", "cell_ang": [[10.15, 0.0, 0.0], [-5.075, 8.79, 0.0], [0.0, 0.0, 32.0]], "adsorbate": ["Mg -1.13 2.10 3.19", "C -3.09 1.09 3.95", "C -2.00 0.32 4.42", "C -1.32 -0.21 3.30", "C -1.99 0.22 2.13", "C -3.09 1.03 2.53", "H -3.80 1.62 4.56", "H -1.73 0.16 5.46", "H -0.45 -0.86 3.33", "H -1.73 -0.03 1.11", "H -3.81 1.50 1.88", "C 0.72 3.27 2.37", "C -0.43 4.09 2.20", "C -0.94 4.40 3.49", "C -0.11 3.77 4.45", "C 0.92 3.07 3.76", "H 1.34 2.88 1.58", "H -0.84 4.42 1.26", "H -1.80 5.02 3.70", "H -0.23 3.83 5.52", "H 1.71 2.50 4.22"], "nearest_atoms_of_the_slab": ["H 0.00 0.00 0.00", "H -2.67 -1.53 0.00", "H -2.62 1.51 -0.01", "H -0.03 5.90 0.00", "H -0.10 2.87 0.00", "H -2.67 4.38 0.01", "H 2.48 1.43 0.01", "H 2.46 4.41 0.00", "N -0.07 -0.02 -1.01", "H -5.16 2.93 0.01", "N -2.62 -1.49 -1.01", "N -2.62 1.46 -1.02", "H -5.14 -0.03 0.01", "N -0.08 5.85 -1.01", "N -0.08 2.91 -1.01", "N -2.62 4.38 -1.00", "N 2.46 1.44 -1.00", "N 2.46 4.38 -1.01", "N -5.15 2.91 -1.01", "Ta -0.93 4.38 -2.23", "N -5.15 -0.02 -1.00", "H -0.08 -2.95 0.01", "H -2.61 7.32 0.00", "Ta -0.93 -1.48 -2.23", "Ta -0.93 1.44 -2.25", "Ta -3.46 -0.02 -2.24", "Ta 1.61 2.91 -2.24"]}}, "as_the_other_functionals_relaxed_it": {"rev-vdW-DF2": {"lattice_longer_by_percent": 0.3, "distance_from_its_H_to_Ta_ang": 3.41}, "vdW-DF2": {"lattice_longer_by_percent": 2.7, "distance_from_its_H_to_H_ang": 2.1}}, "orbital_levels_from_the_vacuum_eV": {"about": "An empty level within 1.2 eV of the vacuum is left out.", "r²SCAN+rVV10": {"free_adsorbate": {"highest_filled": -5.53}}}, "runs_below": "They are those on the slab with its adsorbate, and any that ran out of memory. The references' had like inputs, and are left out with their warnings. The first steps were stopped after six on purpose, which the DFT code can call a failure.", "run_times": ["relaxations with a learned potential, and not DFT (129 atoms): 38 s on one shared H100.", "search for poses with the learned potential PET-MAD-S 1.6.0 and D3, 2 runs (129 atoms): 1,285 to 1,666 s each on 16 vCPUs (AMD EPYC, Intel Xeon).", "r²SCAN+rVV10 first steps from several poses in the DFT code, 4 runs (129 atoms): 791 to 1,714 s each on 8 vCPUs (AMD EPYC).", "r²SCAN+rVV10 relaxation, 4 runs (129 atoms): 129 to 180 s each on 8 vCPUs (AMD EPYC).", "run in the DFT code that needed more memory, 2 runs: 1,282 to 1,283 s each on 8 vCPUs (AMD EPYC).", "r²SCAN+rVV10 single point (129 atoms): 798 s on 16 vCPUs (AMD EPYC).", "r²SCAN+rVV10 single point, 3 runs (129 atoms): 1,221 to 2,891 s each on 8 vCPUs (AMD EPYC, Intel Xeon).", "rev-vdW-DF2 relaxation (129 atoms): 1,450 s on 8 vCPUs (AMD EPYC).", "rev-vdW-DF2 single point (129 atoms): 297 s on 8 vCPUs (AMD EPYC).", "vdW-DF2 relaxation (129 atoms): 409 s on 8 vCPUs (AMD EPYC).", "vdW-DF2 single point (129 atoms): 300 s on 8 vCPUs (AMD EPYC)."]}